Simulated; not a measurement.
{"series": "The cleavage of rock-salt crystals on (2 1 1)", "what_changes": "the crystal", "about": "These values are gathered from the members' own records, and the series may have further members that aren't given here. A pair of members is compared in the methods that have both. The methods disagree on it if two put it in opposite orders, each by more than any stated margin, and it's otherwise too close to tell if one is within that margin. Signs are counted likewise. A percentage is null where the mean size is within the margin. Agreement between methods doesn't show that they're right.", "quantities": [{"quantity": "the lowest relaxed work of separation, in J/m²", "methods_and_checks": [{"for": ["LiF", "NaCl", "MgO", "CaO", "ScN", "SrO"], "about": "The work of separation is the energy to part the crystal at a cut, per unit area, and so is the sum of the two new faces' energies. The rigid one moves the two sides apart with no atom relaxed, and the traction is its slope with the opening. r²SCAN relaxed a member in VASP 6.6.1 (a patched build), and any other functional is a single point on its structures, strained to its own lattice but for HSE06 and r²SCAN+rVV10. On the cases calculated so far, the main method missed its check against published measurements, most of them taken from abstracts or at second hand: Griffith's toughness was off by 31% (0.18 MPa√m) at the median of 37 measured planes of brittle crystals, and too low in 25, and the order was right in 92% of the pairs whose measurements differ by over 30%. The plane of lowest toughness was one that is seen to cleave most readily in 36 of 47 crystals."}, {"for": ["TiC", "TiN", "ZrC", "NbC"], "about": "The work of separation is the energy to part the crystal at a cut, per unit area, and so is the sum of the two new faces' energies. The rigid one moves the two sides apart with no atom relaxed, and the traction is its slope with the opening. r²SCAN relaxed a member in VASP 6.6.1 (a patched build), and any other functional is a single point on its structures, strained to its own lattice but for HSE06 and r²SCAN+rVV10. The main method missed its check against published measurements, most of them taken from abstracts or at second hand: Griffith's toughness was off by 64% (1.3 MPa√m) at the median of 12 measured planes of metallic crystals, and too low in 9, as plastic flow adds to the real one, and the order was right in 60% of the pairs whose measurements differ by over 30%. The plane of lowest toughness was one that is seen to cleave most readily in 36 of 47 crystals."}], "members": [{"member": "LiF", "note": "Even in the plane's own cell, the clean faces are a reconstruction that the search found, and which may need heat to form. Relaxed as they were cut, their work without spin is 0.57 J/m², or 27%, higher.", "r2SCAN": 1.711, "PBEsol": 1.433, "r2SCAN+rVV10": 1.987, "HSE06": 1.348}, {"member": "NaCl", "note": "The narrow slab's relaxation reaches its held middle, whose bonds changed by up to 6.5% and whose forces reach 0.1 eV/Å. So a thicker slab may give a lower work.", "r2SCAN": 0.914, "PBEsol": 0.786, "r2SCAN+rVV10": 1.087, "HSE06": 0.754}, {"member": "MgO", "note": "Even in the plane's own cell, the clean faces are a reconstruction that the search found, and which may need heat to form. Relaxed as they were cut, their work without spin is 0.84 J/m², or 13%, higher.", "r2SCAN": 4.6, "PBEsol": 4.29, "r2SCAN+rVV10": 5.02, "HSE06": 4.29}, {"member": "CaO", "r2SCAN": 3.47, "PBEsol": 3.24, "r2SCAN+rVV10": 3.81, "HSE06": 3.27}, {"member": "ScN", "note": "The narrow slab's relaxation reaches its held middle, whose bonds changed by up to 2.0% and whose forces reach 0.5 eV/Å. So a thicker slab may give a lower work.", "r2SCAN": 5.61, "PBEsol": 5.59, "r2SCAN+rVV10": 6.14, "HSE06": 5.55}, {"member": "TiC", "note": "No wider cell was searched. The clean slab's relaxation reaches its held middle, whose bonds changed by up to 2.9% and whose forces reach 0.5 eV/Å. So a thicker slab may give a lower work. r²SCAN gave the host's atoms at the faces moments of up to 0.76 μB, though the crystal isn't a magnet. It tends to overstate metals' magnetism. Even in the plane's own cell, the clean faces are a reconstruction that the search found, and which may need heat to form. Relaxed as they were cut, their work without spin is 2.21 J/m², or 34%, higher.", "r2SCAN": 6.46, "PBEsol": 6.81, "RPBE": 5.44, "r2SCAN+rVV10": 7.07}, {"member": "TiN", "note": "No wider cell was searched. r²SCAN gave the host's atoms at the faces moments of up to 0.6 μB, though the crystal isn't a magnet. It tends to overstate metals' magnetism.", "r2SCAN": 5.97, "PBEsol": 6.4, "RPBE": 4.88, "r2SCAN+rVV10": 6.61}, {"member": "SrO", "note": "The narrow slab's relaxation reaches its held middle, whose bonds changed by up to 2.5% and whose forces reach 0.5 eV/Å. So a thicker slab may give a lower work.", "r2SCAN": 2.59, "PBEsol": 2.41, "r2SCAN+rVV10": 2.91, "HSE06": 2.4}, {"member": "ZrC", "note": "From either of two starts, a single point for PBEsol's value kept under half the moments of the state that it repeats, so it may be another magnetic state's. The clean slab's relaxation reaches its held middle, whose bonds changed by up to 2.9% and whose forces reach 0.6 eV/Å. So a thicker slab may give a lower work. r²SCAN gave the host's atoms at the faces moments of up to 0.98 μB, though the crystal isn't a magnet. It tends to overstate metals' magnetism. Even in the plane's own cell, the clean faces are a reconstruction that the search found, and which may need heat to form. Relaxed as they were cut, their work without spin is 1.89 J/m², or 34%, higher.", "r2SCAN": 5.62, "PBEsol": 5.9, "RPBE": 4.81, "r2SCAN+rVV10": 6.15}, {"member": "NbC", "note": "No wider cell was searched. From either of two starts, a single point for PBEsol's value kept under half the moments of the state that it repeats, so it may be another magnetic state's. From either of two starts, a single point for RPBE's value kept under half the moments of the state that it repeats, so it may be another magnetic state's. The clean slab's relaxation reaches its held middle, whose bonds changed by up to 4.1% and whose forces reach 0.8 eV/Å. So a thicker slab may give a lower work. r²SCAN gave the host's atoms at the faces moments of up to 0.36 μB, though the crystal isn't a magnet. It tends to overstate metals' magnetism. Even in the plane's own cell, the clean faces are a reconstruction that the search found, and which may need heat to form. Relaxed as they were cut, their work without spin is 0.73 J/m², or 13%, higher.", "r2SCAN": 5.75, "PBEsol": 6.07, "RPBE": 4.87, "r2SCAN+rVV10": 6.42}], "agreement": {"margin": 0.03, "all methods": {"on_each_member's_sign": {"agree": 10, "disagree": 0}, "on_each_pair's_order": {"agree": 43, "disagree": 0, "too_close_to_tell": 2}}, "PBEsol against r2SCAN": {"on_each_member's_sign": {"agree": 10, "disagree": 0}, "on_each_pair's_order": {"agree": 44, "disagree": 0, "too_close_to_tell": 1}, "mean_difference": 0.0234, "mean_absolute_difference_as_percent_of_the_mean_size": 5.9, "mean_absolute_difference_in_changes_between_members_as_percent_of_their_mean_size": 14.9}, "r2SCAN+rVV10 against r2SCAN": {"on_each_member's_sign": {"agree": 10, "disagree": 0}, "on_each_pair's_order": {"agree": 44, "disagree": 0, "too_close_to_tell": 1}, "mean_difference": 0.451, "mean_absolute_difference_as_percent_of_the_mean_size": 10.6, "mean_absolute_difference_in_changes_between_members_as_percent_of_their_mean_size": 8.9}, "HSE06 against r2SCAN": {"on_each_member's_sign": {"agree": 6, "disagree": 0}, "on_each_pair's_order": {"agree": 15, "disagree": 0}, "mean_difference": -0.214, "mean_absolute_difference_as_percent_of_the_mean_size": 6.8, "mean_absolute_difference_in_changes_between_members_as_percent_of_their_mean_size": 6.0}, "RPBE against r2SCAN": {"on_each_member's_sign": {"agree": 4, "disagree": 0}, "on_each_pair's_order": {"agree": 5, "disagree": 0, "too_close_to_tell": 1}, "mean_difference": -0.95, "mean_absolute_difference_as_percent_of_the_mean_size": 16.0, "mean_absolute_difference_in_changes_between_members_as_percent_of_their_mean_size": 35.8}}}, {"quantity": "the rigid work of separation, in J/m²", "methods_and_checks": [{"for": ["LiF", "NaCl", "MgO", "CaO", "ScN", "SrO"], "about": "The work of separation is the energy to part the crystal at a cut, per unit area, and so is the sum of the two new faces' energies. The rigid one moves the two sides apart with no atom relaxed, and the traction is its slope with the opening. r²SCAN relaxed a member in VASP 6.6.1 (a patched build), and any other functional is a single point on its structures, strained to its own lattice but for HSE06 and r²SCAN+rVV10. On the cases calculated so far, the main method missed its check against published measurements, most of them taken from abstracts or at second hand: Griffith's toughness was off by 31% (0.18 MPa√m) at the median of 37 measured planes of brittle crystals, and too low in 25, and the order was right in 92% of the pairs whose measurements differ by over 30%. The plane of lowest toughness was one that is seen to cleave most readily in 36 of 47 crystals."}, {"for": ["TiC", "TiN", "ZrC", "NbC"], "about": "The work of separation is the energy to part the crystal at a cut, per unit area, and so is the sum of the two new faces' energies. The rigid one moves the two sides apart with no atom relaxed, and the traction is its slope with the opening. r²SCAN relaxed a member in VASP 6.6.1 (a patched build), and any other functional is a single point on its structures, strained to its own lattice but for HSE06 and r²SCAN+rVV10. The main method missed its check against published measurements, most of them taken from abstracts or at second hand: Griffith's toughness was off by 64% (1.3 MPa√m) at the median of 12 measured planes of metallic crystals, and too low in 9, as plastic flow adds to the real one, and the order was right in 60% of the pairs whose measurements differ by over 30%. The plane of lowest toughness was one that is seen to cleave most readily in 36 of 47 crystals."}], "members": [{"member": "LiF", "note": "Even in the plane's own cell, the clean faces are a reconstruction that the search found, and which may need heat to form. Relaxed as they were cut, their work without spin is 0.57 J/m², or 27%, higher.", "r2SCAN": 4.14, "PBEsol": 3.82, "r2SCAN+rVV10": 4.37}, {"member": "NaCl", "note": "The narrow slab's relaxation reaches its held middle, whose bonds changed by up to 6.5% and whose forces reach 0.1 eV/Å. So a thicker slab may give a lower work.", "r2SCAN": 1.536, "PBEsol": 1.41, "r2SCAN+rVV10": 1.693}, {"member": "MgO", "note": "Even in the plane's own cell, the clean faces are a reconstruction that the search found, and which may need heat to form. Relaxed as they were cut, their work without spin is 0.84 J/m², or 13%, higher.", "r2SCAN": 8.76, "PBEsol": 8.2, "r2SCAN+rVV10": 9.11}, {"member": "CaO", "r2SCAN": 6.33, "PBEsol": 6.03, "r2SCAN+rVV10": 6.62}, {"member": "ScN", "note": "The narrow slab's relaxation reaches its held middle, whose bonds changed by up to 2.0% and whose forces reach 0.5 eV/Å. So a thicker slab may give a lower work.", "r2SCAN": 9.3, "PBEsol": 9.17, "r2SCAN+rVV10": 9.77}, {"member": "TiC", "note": "No wider cell was searched. The clean slab's relaxation reaches its held middle, whose bonds changed by up to 2.9% and whose forces reach 0.5 eV/Å. So a thicker slab may give a lower work. r²SCAN gave the host's atoms at the faces moments of up to 0.76 μB, though the crystal isn't a magnet. It tends to overstate metals' magnetism. Even in the plane's own cell, the clean faces are a reconstruction that the search found, and which may need heat to form. Relaxed as they were cut, their work without spin is 2.21 J/m², or 34%, higher.", "r2SCAN": 10.28, "PBEsol": 10.5, "RPBE": 9.06, "r2SCAN+rVV10": 10.87}, {"member": "TiN", "note": "No wider cell was searched. r²SCAN gave the host's atoms at the faces moments of up to 0.6 μB, though the crystal isn't a magnet. It tends to overstate metals' magnetism.", "r2SCAN": 8.02, "PBEsol": 8.31, "RPBE": 6.79, "r2SCAN+rVV10": 8.66}, {"member": "SrO", "note": "The narrow slab's relaxation reaches its held middle, whose bonds changed by up to 2.5% and whose forces reach 0.5 eV/Å. So a thicker slab may give a lower work.", "r2SCAN": 5.06, "PBEsol": 4.83, "r2SCAN+rVV10": 5.33}, {"member": "ZrC", "note": "From either of two starts, a single point for PBEsol's value kept under half the moments of the state that it repeats, so it may be another magnetic state's. The clean slab's relaxation reaches its held middle, whose bonds changed by up to 2.9% and whose forces reach 0.6 eV/Å. So a thicker slab may give a lower work. r²SCAN gave the host's atoms at the faces moments of up to 0.98 μB, though the crystal isn't a magnet. It tends to overstate metals' magnetism. Even in the plane's own cell, the clean faces are a reconstruction that the search found, and which may need heat to form. Relaxed as they were cut, their work without spin is 1.89 J/m², or 34%, higher.", "r2SCAN": 8.98, "PBEsol": 9.28, "RPBE": 8.08, "r2SCAN+rVV10": 9.51}, {"member": "NbC", "note": "No wider cell was searched. From either of two starts, a single point for PBEsol's value kept under half the moments of the state that it repeats, so it may be another magnetic state's. From either of two starts, a single point for RPBE's value kept under half the moments of the state that it repeats, so it may be another magnetic state's. The clean slab's relaxation reaches its held middle, whose bonds changed by up to 4.1% and whose forces reach 0.8 eV/Å. So a thicker slab may give a lower work. r²SCAN gave the host's atoms at the faces moments of up to 0.36 μB, though the crystal isn't a magnet. It tends to overstate metals' magnetism. Even in the plane's own cell, the clean faces are a reconstruction that the search found, and which may need heat to form. Relaxed as they were cut, their work without spin is 0.73 J/m², or 13%, higher.", "r2SCAN": 8.34, "PBEsol": 8.66, "RPBE": 7.33, "r2SCAN+rVV10": 9.01}], "agreement": {"margin": 0.03, "all methods": {"on_each_member's_sign": {"agree": 10, "disagree": 0}, "on_each_pair's_order": {"agree": 42, "disagree": 3}}, "PBEsol against r2SCAN": {"on_each_member's_sign": {"agree": 10, "disagree": 0}, "on_each_pair's_order": {"agree": 42, "disagree": 3}, "mean_difference": -0.0536, "mean_absolute_difference_as_percent_of_the_mean_size": 4.0, "mean_absolute_difference_in_changes_between_members_as_percent_of_their_mean_size": 11.7}, "r2SCAN+rVV10 against r2SCAN": {"on_each_member's_sign": {"agree": 10, "disagree": 0}, "on_each_pair's_order": {"agree": 45, "disagree": 0}, "mean_difference": 0.42, "mean_absolute_difference_as_percent_of_the_mean_size": 5.9, "mean_absolute_difference_in_changes_between_members_as_percent_of_their_mean_size": 7.0}, "RPBE against r2SCAN": {"on_each_member's_sign": {"agree": 4, "disagree": 0}, "on_each_pair's_order": {"agree": 6, "disagree": 0}, "mean_difference": -1.09, "mean_absolute_difference_as_percent_of_the_mean_size": 12.2, "mean_absolute_difference_in_changes_between_members_as_percent_of_their_mean_size": 16.2}}}, {"quantity": "the peak of the rigid traction, in GPa", "methods_and_checks": [{"for": ["LiF", "NaCl", "MgO", "CaO", "ScN", "SrO"], "about": "The work of separation is the energy to part the crystal at a cut, per unit area, and so is the sum of the two new faces' energies. The rigid one moves the two sides apart with no atom relaxed, and the traction is its slope with the opening. r²SCAN relaxed a member in VASP 6.6.1 (a patched build), and any other functional is a single point on its structures, strained to its own lattice but for HSE06 and r²SCAN+rVV10. On the cases calculated so far, the main method missed its check against published measurements, most of them taken from abstracts or at second hand: Griffith's toughness was off by 31% (0.18 MPa√m) at the median of 37 measured planes of brittle crystals, and too low in 25, and the order was right in 92% of the pairs whose measurements differ by over 30%. The plane of lowest toughness was one that is seen to cleave most readily in 36 of 47 crystals."}, {"for": ["TiC", "TiN", "ZrC", "NbC"], "about": "The work of separation is the energy to part the crystal at a cut, per unit area, and so is the sum of the two new faces' energies. The rigid one moves the two sides apart with no atom relaxed, and the traction is its slope with the opening. r²SCAN relaxed a member in VASP 6.6.1 (a patched build), and any other functional is a single point on its structures, strained to its own lattice but for HSE06 and r²SCAN+rVV10. The main method missed its check against published measurements, most of them taken from abstracts or at second hand: Griffith's toughness was off by 64% (1.3 MPa√m) at the median of 12 measured planes of metallic crystals, and too low in 9, as plastic flow adds to the real one, and the order was right in 60% of the pairs whose measurements differ by over 30%. The plane of lowest toughness was one that is seen to cleave most readily in 36 of 47 crystals."}], "members": [{"member": "LiF", "note": "Even in the plane's own cell, the clean faces are a reconstruction that the search found, and which may need heat to form. Relaxed as they were cut, their work without spin is 0.57 J/m², or 27%, higher.", "r2SCAN": 21.6, "PBEsol": 19.7, "r2SCAN+rVV10": 22.5}, {"member": "NaCl", "note": "The narrow slab's relaxation reaches its held middle, whose bonds changed by up to 6.5% and whose forces reach 0.1 eV/Å. So a thicker slab may give a lower work.", "r2SCAN": 6.2, "PBEsol": 5.62, "r2SCAN+rVV10": 6.67}, {"member": "MgO", "note": "Even in the plane's own cell, the clean faces are a reconstruction that the search found, and which may need heat to form. Relaxed as they were cut, their work without spin is 0.84 J/m², or 13%, higher.", "r2SCAN": 49.3, "PBEsol": 45.6, "r2SCAN+rVV10": 50.2}, {"member": "CaO", "r2SCAN": 30.6, "PBEsol": 29.4, "r2SCAN+rVV10": 31.5}, {"member": "ScN", "note": "The narrow slab's relaxation reaches its held middle, whose bonds changed by up to 2.0% and whose forces reach 0.5 eV/Å. So a thicker slab may give a lower work.", "r2SCAN": 53.9, "PBEsol": 52.1, "r2SCAN+rVV10": 55.2}, {"member": "TiC", "note": "No wider cell was searched. The clean slab's relaxation reaches its held middle, whose bonds changed by up to 2.9% and whose forces reach 0.5 eV/Å. So a thicker slab may give a lower work. r²SCAN gave the host's atoms at the faces moments of up to 0.76 μB, though the crystal isn't a magnet. It tends to overstate metals' magnetism. Even in the plane's own cell, the clean faces are a reconstruction that the search found, and which may need heat to form. Relaxed as they were cut, their work without spin is 2.21 J/m², or 34%, higher.", "r2SCAN": 64.0, "PBEsol": 64.0, "RPBE": 56.5, "r2SCAN+rVV10": 65.4}, {"member": "TiN", "note": "No wider cell was searched. r²SCAN gave the host's atoms at the faces moments of up to 0.6 μB, though the crystal isn't a magnet. It tends to overstate metals' magnetism.", "r2SCAN": 54.0, "PBEsol": 55.1, "RPBE": 46.5, "r2SCAN+rVV10": 55.8}, {"member": "SrO", "note": "The narrow slab's relaxation reaches its held middle, whose bonds changed by up to 2.5% and whose forces reach 0.5 eV/Å. So a thicker slab may give a lower work.", "r2SCAN": 23.1, "PBEsol": 22.3, "r2SCAN+rVV10": 23.9}, {"member": "ZrC", "note": "From either of two starts, a single point for PBEsol's value kept under half the moments of the state that it repeats, so it may be another magnetic state's. The clean slab's relaxation reaches its held middle, whose bonds changed by up to 2.9% and whose forces reach 0.6 eV/Å. So a thicker slab may give a lower work. r²SCAN gave the host's atoms at the faces moments of up to 0.98 μB, though the crystal isn't a magnet. It tends to overstate metals' magnetism. Even in the plane's own cell, the clean faces are a reconstruction that the search found, and which may need heat to form. Relaxed as they were cut, their work without spin is 1.89 J/m², or 34%, higher.", "r2SCAN": 53.2, "PBEsol": 53.4, "RPBE": 47.5, "r2SCAN+rVV10": 54.4}, {"member": "NbC", "note": "No wider cell was searched. From either of two starts, a single point for PBEsol's value kept under half the moments of the state that it repeats, so it may be another magnetic state's. From either of two starts, a single point for RPBE's value kept under half the moments of the state that it repeats, so it may be another magnetic state's. The clean slab's relaxation reaches its held middle, whose bonds changed by up to 4.1% and whose forces reach 0.8 eV/Å. So a thicker slab may give a lower work. r²SCAN gave the host's atoms at the faces moments of up to 0.36 μB, though the crystal isn't a magnet. It tends to overstate metals' magnetism. Even in the plane's own cell, the clean faces are a reconstruction that the search found, and which may need heat to form. Relaxed as they were cut, their work without spin is 0.73 J/m², or 13%, higher.", "r2SCAN": 53.6, "PBEsol": 55.9, "RPBE": 49.0, "r2SCAN+rVV10": 55.2}], "agreement": {"margin": 0.3, "all methods": {"on_each_member's_sign": {"agree": 10, "disagree": 0}, "on_each_pair's_order": {"agree": 40, "disagree": 3, "too_close_to_tell": 2}}, "PBEsol against r2SCAN": {"on_each_member's_sign": {"agree": 10, "disagree": 0}, "on_each_pair's_order": {"agree": 41, "disagree": 2, "too_close_to_tell": 2}, "mean_difference": -0.638, "mean_absolute_difference_as_percent_of_the_mean_size": 3.3, "mean_absolute_difference_in_changes_between_members_as_percent_of_their_mean_size": 9.1}, "r2SCAN+rVV10 against r2SCAN": {"on_each_member's_sign": {"agree": 10, "disagree": 0}, "on_each_pair's_order": {"agree": 43, "disagree": 0, "too_close_to_tell": 2}, "mean_difference": 1.13, "mean_absolute_difference_as_percent_of_the_mean_size": 2.8, "mean_absolute_difference_in_changes_between_members_as_percent_of_their_mean_size": 2.2}, "RPBE against r2SCAN": {"on_each_member's_sign": {"agree": 4, "disagree": 0}, "on_each_pair's_order": {"agree": 4, "disagree": 2}, "mean_difference": -6.33, "mean_absolute_difference_as_percent_of_the_mean_size": 11.3, "mean_absolute_difference_in_changes_between_members_as_percent_of_their_mean_size": 32.0}}}, {"quantity": "Griffith's toughness at its least, in MPa√m", "methods_and_checks": [{"for": ["LiF", "NaCl", "MgO", "CaO", "ScN", "SrO"], "about": "The work of separation is the energy to part the crystal at a cut, per unit area, and so is the sum of the two new faces' energies. The rigid one moves the two sides apart with no atom relaxed, and the traction is its slope with the opening. r²SCAN relaxed a member in VASP 6.6.1 (a patched build), and any other functional is a single point on its structures, strained to its own lattice but for HSE06 and r²SCAN+rVV10. On the cases calculated so far, the main method missed its check against published measurements, most of them taken from abstracts or at second hand: Griffith's toughness was off by 31% (0.18 MPa√m) at the median of 37 measured planes of brittle crystals, and too low in 25, and the order was right in 92% of the pairs whose measurements differ by over 30%. The plane of lowest toughness was one that is seen to cleave most readily in 36 of 47 crystals."}, {"for": ["TiC", "TiN", "ZrC", "NbC"], "about": "The work of separation is the energy to part the crystal at a cut, per unit area, and so is the sum of the two new faces' energies. The rigid one moves the two sides apart with no atom relaxed, and the traction is its slope with the opening. r²SCAN relaxed a member in VASP 6.6.1 (a patched build), and any other functional is a single point on its structures, strained to its own lattice but for HSE06 and r²SCAN+rVV10. The main method missed its check against published measurements, most of them taken from abstracts or at second hand: Griffith's toughness was off by 64% (1.3 MPa√m) at the median of 12 measured planes of metallic crystals, and too low in 9, as plastic flow adds to the real one, and the order was right in 60% of the pairs whose measurements differ by over 30%. The plane of lowest toughness was one that is seen to cleave most readily in 36 of 47 crystals."}], "members": [{"member": "LiF", "note": "Even in the plane's own cell, the clean faces are a reconstruction that the search found, and which may need heat to form. Relaxed as they were cut, their work without spin is 0.57 J/m², or 27%, higher.", "r2SCAN": 0.51}, {"member": "NaCl", "note": "The narrow slab's relaxation reaches its held middle, whose bonds changed by up to 6.5% and whose forces reach 0.1 eV/Å. So a thicker slab may give a lower work.", "r2SCAN": 0.203}, {"member": "MgO", "note": "Even in the plane's own cell, the clean faces are a reconstruction that the search found, and which may need heat to form. Relaxed as they were cut, their work without spin is 0.84 J/m², or 13%, higher.", "r2SCAN": 1.24}, {"member": "CaO", "r2SCAN": 0.85}, {"member": "ScN", "note": "The narrow slab's relaxation reaches its held middle, whose bonds changed by up to 2.0% and whose forces reach 0.5 eV/Å. So a thicker slab may give a lower work.", "r2SCAN": 1.52}, {"member": "TiC", "note": "No wider cell was searched. The clean slab's relaxation reaches its held middle, whose bonds changed by up to 2.9% and whose forces reach 0.5 eV/Å. So a thicker slab may give a lower work. r²SCAN gave the host's atoms at the faces moments of up to 0.76 μB, though the crystal isn't a magnet. It tends to overstate metals' magnetism. Even in the plane's own cell, the clean faces are a reconstruction that the search found, and which may need heat to form. Relaxed as they were cut, their work without spin is 2.21 J/m², or 34%, higher.", "r2SCAN": 1.77}, {"member": "TiN", "note": "No wider cell was searched. r²SCAN gave the host's atoms at the faces moments of up to 0.6 μB, though the crystal isn't a magnet. It tends to overstate metals' magnetism.", "r2SCAN": 1.76}, {"member": "SrO", "note": "The narrow slab's relaxation reaches its held middle, whose bonds changed by up to 2.5% and whose forces reach 0.5 eV/Å. So a thicker slab may give a lower work.", "r2SCAN": 0.63}, {"member": "ZrC", "note": "From either of two starts, a single point for PBEsol's value kept under half the moments of the state that it repeats, so it may be another magnetic state's. The clean slab's relaxation reaches its held middle, whose bonds changed by up to 2.9% and whose forces reach 0.6 eV/Å. So a thicker slab may give a lower work. r²SCAN gave the host's atoms at the faces moments of up to 0.98 μB, though the crystal isn't a magnet. It tends to overstate metals' magnetism. Even in the plane's own cell, the clean faces are a reconstruction that the search found, and which may need heat to form. Relaxed as they were cut, their work without spin is 1.89 J/m², or 34%, higher.", "r2SCAN": 1.54}, {"member": "NbC", "note": "No wider cell was searched. From either of two starts, a single point for PBEsol's value kept under half the moments of the state that it repeats, so it may be another magnetic state's. From either of two starts, a single point for RPBE's value kept under half the moments of the state that it repeats, so it may be another magnetic state's. The clean slab's relaxation reaches its held middle, whose bonds changed by up to 4.1% and whose forces reach 0.8 eV/Å. So a thicker slab may give a lower work. r²SCAN gave the host's atoms at the faces moments of up to 0.36 μB, though the crystal isn't a magnet. It tends to overstate metals' magnetism. Even in the plane's own cell, the clean faces are a reconstruction that the search found, and which may need heat to form. Relaxed as they were cut, their work without spin is 0.73 J/m², or 13%, higher.", "r2SCAN": 1.75}]}]}